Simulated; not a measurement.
{"formula": "Bi14O16(SeO4)5", "space_group": "C2", "property": "point defect", "of": {"defect": "O vacancy", "site": ["O", "4c", 0.232, 0.2197, 0.3066]}, "method": {"name": "DD-RSH-CAM supercell at one k-point, with the atoms held where r²SCAN left them after a search in PBEsol, and corrected for its size", "program": "VASP 6.6.1, with our DFT code for the band gap and the permittivities, and pydefect 0.10.1 for the correction", "known_error": "Seven anion vacancies' levels were 0.2 eV from measured ones on average."}, "notes": ["In our tests on nine oxides of Zn, Cd or main-group metals, DD-RSH-CAM's gap was always wider than the measured one, by 0.7 eV on average. So this gap may be too wide, and levels may lie nearer one edge or both than is given.", "The remaining notes are on the crystal's structure and ground state.", "With spin–orbit coupling a gap in r²SCAN is usually too narrow, so it needn't be nearer the real one than the gap without."], "caution": "Some of these results are doubtful; see the notes after them.", "values": {"host_band_gap_eV": 4.74, "stable_charges": [2, 0], "further_charges_may_be_stable": true, "transition_levels": [{"charges": "+2/0", "above_valence_band_eV": 3.35, "below_conduction_band_eV": 1.39}]}, "structure": {"cell": {"a": 35.095, "b": 5.72, "c": 8.316, "beta": 101.44}, "sites": [["Bi", "4c", 0.0262, 0.0028, 0.3217], ["Bi", "4c", 0.0513, 0.499, 0.6129], ["Bi", "4c", 0.1021, 0.4945, 0.2621], ["Bi", "4c", 0.1314, 0.9895, 0.5538], ["Bi", "4c", 0.1788, 0.0031, 0.2172], ["Bi", "4c", 0.2107, 0.5707, 0.5323], ["Bi", "4c", 0.2441, 0, 0.8178], ["Se", "2a", 0, 0.4949, 0], ["Se", "4c", 0.0796, 0.0038, 0.938], ["Se", "4c", 0.1682, 0.5238, 0.893], ["O", "2b", 0, 0.2317, 0.5], ["O", "2b", 0, 0.7249, 0.5], ["O", "4c", 0.0132, 0.3366, 0.8538], ["O", "4c", 0.0356, 0.6575, 0.1016], ["O", "4c", 0.0443, 0.8658, 0.8116], ["O", "4c", 0.0669, 0.1319, 0.0991], ["O", "4c", 0.0732, 0.2731, 0.4307], ["O", "4c", 0.0778, 0.7592, 0.4444], ["O", "4c", 0.0967, 0.1939, 0.823], ["O", "4c", 0.1139, 0.8183, 0.0203], ["O", "4c", 0.1344, 0.5819, 0.7304], ["O", "4c", 0.1479, 0.2227, 0.3695], ["O", "4c", 0.1519, 0.7395, 0.3828], ["O", "4c", 0.1575, 0.4089, 0.0602], ["O", "4c", 0.1938, 0.7643, 0.9525], ["O", "4c", 0.1997, 0.9244, 0.6181], ["O", "4c", 0.1992, 0.3426, 0.8296], ["O", "4c", 0.2295, 0.7376, 0.3308], ["O", "4c", 0.232, 0.2197, 0.3066]], "relaxed_in": "r²SCAN", "starting_structure": "a guess, made by putting other elements into another crystal's structure, and relaxing or resizing it with learned potentials"}, "ground_state": {"method": "r²SCAN", "program": "our DFT code", "energy_above_hull_meV_per_atom": 0, "magnetic_order": "none"}, "notes_on_the_results": {"notes": ["Charges from +2 to 0 were calculated, in a supercell of 110 atoms whose images lie 10.1 Å apart. There, at one mean-value k-point, away from Γ, VASP relaxed eight defect structures with PBEsol, and then, with r²SCAN, the best at each charge that the defect held. A relaxation stops, often at its first step in the second functional, once it is predicted to gain under 4 meV more in the first or 8 meV in the second, and that gain is counted. One that runs out of steps may have up to 50 meV left. The size correction (after Kumagai and Oba) uses a static permittivity of 22 to 47 by axis. Of three sites it is on the one that is lowest at a charge of +2, by 0.41 and 0.81 eV in PBEsol. Its other charges were started only there, and on another site its levels may differ. Of the 19 sites that O has, only three were calculated.", "VASP then ran DD-RSH-CAM on three of the defect's structures and on the perfect cell, with the atoms held. Those are the states that were stable in r²SCAN or might become so, and the hybrid hasn't tested any other charge. The valence-band top is the perfect cell's highest level, moved by r²SCAN's step from its k-point to the true top, and the gap of 4.7 eV is DD-RSH-CAM's by our DFT code. These values leave out spin–orbit coupling, which narrows the ground state's gap by 0.38 eV. DD-RSH-CAM's share of exact exchange falls from 100% at short range to 20% at long range, which is the inverse of the crystal's electronic permittivity, and is half way between at 0.4 Å.", "As the Fermi level rises through the gap, the defect's charge goes from +2 to 0. (+2/0) lies 3.35 eV above the valence-band top and 1.39 eV below the conduction-band bottom. It takes more than one electron at once (negative U), and there the charge +1 lies 0.36 eV higher. No negative state was found to be stable in the gap.", "Counting from the valence-band top, the study from r²SCAN's energies, in HSE06's gap of 3.9 eV, has (+2/+1) at 2.51 eV; (+1/0) at 2.79 eV. That puts (+2/+1) 1.35 eV and (+1/0) 1.07 eV below HSE06's conduction-band bottom.", "At a charge of +2, its 3 nearest Bi (at first 2.16 to 2.34 Å away) move about 0.35 Å outwards, and its nearest O (at first 2.63 Å away) moves about 0.3 Å inwards. At a charge of 0, its 3 nearest Bi (at first 2.16 to 2.34 Å away) move by up to 0.4 Å outwards and 0.3 Å inwards, and its nearest O (at first 2.63 Å away) moves about 0.15 Å inwards.", "At a charge of +1, DD-RSH-CAM leaves a force of 1.1 eV/Å, net of any in the perfect cell, on an atom of a localised state that misses being stable by 0.36 eV, so that state might gain up to some tenths of an eV by relaxing.", "No run was made at a negative charge, since the search stops where PBEsol shows no level of the defect's own for more electrons, so such a state isn't ruled out.", "The remaining notes are on the crystal's structure and ground state.", "The ground state's band edges weren't searched for again with spin–orbit coupling, so its gap with that may be too wide.", "Without spin–orbit coupling, a wide gap in r²SCAN of an oxide of Bi is typically within about 10% of the measured edge of absorption."]}, "run_times": {"this_property": ["Our DFT code, r²SCAN DFPT permittivity and Born charges with their ground state (55 atoms, 15 k-points, further k-points of its own for the field's response): 1.9 min on 16 vCPUs (AMD EPYC).", "Our DFT code, RPA@r²SCAN dielectric matrix at one q-point with its ground state (55 atoms, 3 k-points, 3,413 empty bands, 100 eV screening cutoff): 12 min on 16 vCPUs (AMD EPYC).", "Our DFT code, DD-RSH-CAM single point (55 atoms, 15 k-points): 7.7 min on 32 vCPUs (AMD EPYC).", "Our DFT code, DD-RSH-CAM's screened stand-in single point with band energies (55 atoms, 15 k-points, bands at 3 k-points): 10 min on 32 vCPUs (AMD EPYC).", "Our DFT code, r²SCAN single point (55 atoms, 60 k-points): 39 s on 16 vCPUs (AMD EPYC).", "Our DFT code, HSE06 single point with band energies (55 atoms, 15 k-points, bands at 3 k-points): 7.6 min on 32 vCPUs (AMD EPYC).", "Our DFT code, r²SCAN single point with band energies (55 atoms, 25 k-points, bands at 4 k-points): 28 s on 16 vCPUs (AMD EPYC).", "Our DFT code, r²SCAN DFPT Γ-point phonons, permittivity and Born charges with their ground state (55 atoms, 15 k-points, further k-points of its own for the field's response): 10 min on 16 vCPUs (AMD EPYC).", "Our DFT code, r²SCAN DFPT Γ-point phonons with their ground state (55 atoms, 60 k-points): 51 min on 16 vCPUs (AMD EPYC).", "pydefect, finite-size charge corrections, 10 runs: 2 to 3 s each on 4 vCPUs, summing to 22 s.", "Its runs, timed or not, include those on the perfect crystal, and the semilocal search for the defect's structures."]}}